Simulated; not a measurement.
{"formula": "FeInO3", "space_group": "R-3", "property": "refractive index and optical absorption", "method": {"name": "r²SCAN+U by independent particles, moved to HSE06's gap, without excitons, local fields, phonons or spin–orbit coupling", "program": "dft", "known_error": "We have no test on magnets, and in our tests on 54 other crystals with direct gaps over 1.2 eV, it missed the refractive index measured below the gap by 3% on average."}, "notes": ["In a magnet one shift for all transitions is crude, and those within an ion's own shell, which colour many such crystals, are missing.", "Spin–orbit coupling, which is left out, may change the gap and this spectrum.", "The onsets share the error of HSE06's gap. In our tests on 44 magnetic insulators of 3d metals, HSE06 missed the measured gap, mostly an edge of absorption, by 0.7 eV on average, and was usually too wide.", "The remaining notes are on the crystal's structure and ground state.", "In our tests on oxides, the gap in r²SCAN with a U missed measured ones by 0.5 eV on average, and was about as often too wide as too narrow.", "r²SCAN+U can choose the wrong magnetic order, or give one to a crystal that really has none."], "structure": {"cell": {"a": 5.288, "c": 14.219}, "sites": [["Fe", "6c", 0, 0, 0.1476], ["In", "6c", 0, 0, 0.3599], ["O", "18f", 0.019, 0.309, 0.7535]], "relaxed_in": "r²SCAN+U (U = 2.5 eV on Fe)", "starting_structure": "a calculated one from the Alexandria database"}, "values": {"refractive_index_at_long_wavelengths": 2.13, "electronic_permittivity": 4.53, "refractive_index_at_589_nm": 2.21, "refractive_index_at_589_nm_by_polarisation": {"across c": 2.23, "along c": 2.17}, "birefringence_at_long_wavelengths": 0.056, "birefringence_at_589_nm": 0.061, "abbe_number": 19, "onset_of_direct_absorption_at_1_per_μm_eV": 3.67, "onset_above_band_gap_eV": 0.19, "onset_of_direct_absorption_at_10_per_μm_eV": 4.15, "direct_absorption_at_589_nm_per_μm": 0, "efficiency_of_an_ideal_solar_cell_0.5_μm_thick_by_direct_absorption_percent": 0.7}, "ground_state": {"method": "r²SCAN+U", "program": "dft", "energy_above_hull_meV_per_atom": 54, "magnetic_order": "antiferromagnetic"}, "notes_on_the_results": {"notes": ["Every transition is moved up by 1.05 eV, which makes the least direct gap 3.59 eV, as in HSE06. The band gap in HSE06 is 3.48 eV, and without phonons nothing is absorbed between the two.", "The transition across r²SCAN+U's least direct gap is weak: its Kane energy 2|p|²/m is 0.01 eV, as a mean over polarisations (0.02 across c and 0.00 along c). No transition at that point up to 3.0 eV higher has a mean Kane energy of 1 eV.", "Some polarisation reaches 1 per μm at 3.62 eV, and at 3.71 eV all of them do, a spread of 0.09 eV. By axis, it is first reached at 3.62 eV across c and 3.71 eV along c.", "Up to 11 eV, the mean ε₂, smoothed by 0.1 eV, has a peak of 6.4 at 5.8 eV.", "The remaining notes are on the crystal's structure and ground state.", "Another structure of this formula, a measured one (COD 2009424) in space group P6_3/mmc, lies 42 meV per atom below the crystal."]}, "run_times": {"this_property": ["HSE06 single point with band energies (20 atoms, 32 k-points, bands at 2 k-points, spin-polarised): 45 s on 16 vCPUs (AMD EPYC).", "r²SCAN+U single point with independent-particle optics (20 atoms, 196 k-points, 168 bands, k·p interpolation between the k-points, spin-polarised): 49 s on 16 vCPUs (AMD EPYC).", "r²SCAN+U single point with independent-particle optics (20 atoms, 196 k-points, 1 k-point for the optics, 50 empty bands, spin-polarised): 31 s on 16 vCPUs (AMD EPYC).", "Together these used 33 vCPU-minutes."]}}